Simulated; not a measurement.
{"formula": "Ac2ZnCrO6", "space_group": "P4/mmm", "property": "refractive index and optical absorption", "method": {"name": "r²SCAN+U by independent particles, moved to HSE06's gap, without excitons, local fields, phonons or spin–orbit coupling", "program": "dft", "known_error": "We have no test on magnets, and in our tests on 54 other crystals with direct gaps over 1.2 eV, it missed the refractive index measured below the gap by 3% on average."}, "notes": ["HSE06 can hold up moments and open a false gap in a compound that is really a metal, as many with one d electron or a mixed valence are.", "The onsets share the error of HSE06's gap. In our tests on 44 magnetic insulators of 3d metals, HSE06 missed the measured gap, mostly an edge of absorption, by 0.7 eV on average, and was usually too wide.", "The remaining notes are on the crystal's structure and ground state.", "r²SCAN+U can choose the wrong magnetic order, or give one to a crystal that really has none."], "caution": "Some of these results are doubtful; see the notes after them.", "values": {"refractive_index_at_long_wavelengths": 2.24, "electronic_permittivity": 5.01, "refractive_index_at_589_nm": 2.34, "refractive_index_at_589_nm_by_polarisation": {"across c": 2.42, "along c": 2.18}, "birefringence_at_long_wavelengths": 0.166, "birefringence_at_589_nm": 0.24, "abbe_number": null, "onset_of_direct_absorption_at_1_per_μm_eV": 2.59, "onset_above_band_gap_eV": 0.83, "onset_of_direct_absorption_at_10_per_μm_eV": 4.34, "direct_absorption_at_589_nm_per_μm": 0.2, "efficiency_of_an_ideal_solar_cell_0.5_μm_thick_by_direct_absorption_percent": 9.7}, "structure": {"cell": {"a": 5.593, "c": 3.964}, "sites": [["Zn", "1a", 0, 0, 0], ["Cr", "1c", 0.5, 0.5, 0], ["Ac", "2e", 0, 0.5, 0.5], ["O", "1b", 0, 0, 0.5], ["O", "1d", 0.5, 0.5, 0.5], ["O", "4j", 0.2634, 0.2634, 0]], "relaxed_in": "r²SCAN+U (U = 1 eV on Cr)", "starting_structure": "a calculated one from the Alexandria database"}, "ground_state": {"method": "r²SCAN+U", "program": "dft", "energy_above_hull_meV_per_atom": 21, "magnetic_order": "antiferromagnetic"}, "notes_on_the_results": {"notes": ["Every transition is moved up by 1.39 eV, which makes the least direct gap 1.95 eV, as in HSE06. The band gap in HSE06 is 1.76 eV, and without phonons nothing is absorbed between the two.", "The transition across r²SCAN+U's least direct gap is forbidden or nearly so: its Kane energy 2|p|²/m is under 0.01 eV. The first transition at that point whose mean Kane energy is 1 eV or more lies 2.49 eV higher.", "Direct absorption that is under 1 per μm, but can still matter in a thick piece, begins at the least direct gap of 1.95 eV.", "Some polarisation reaches 1 per μm at 2.58 eV, and at 4.41 eV all of them do, a spread of 1.83 eV. By axis, it is first reached at 2.58 eV across c and 4.41 eV along c. In between, the strongest absorption falls back to 0.80 per μm, at 2.71 eV.", "Up to 9 eV, the mean ε₂, smoothed by 0.1 eV, has peaks of 0.95 at 2.9 eV, 5.3 at 5.8 eV and 4.0 at 7.1 eV.", "Light of 589 nm lies above the direct gap, so the index there is the real part of a complex one, which we haven't tested and which can change fast with the wavelength. The mean index rises by 0.1003 from 656 to 486 nm, for an Abbe number of 13.4, which doesn't count, since the crystal absorbs at or near those wavelengths.", "Sunlight (AM1.5G) offers 20.7 mA/cm² above the band gap of 1.76 eV, of which a film 500 nm thick on a mirror, with no reflection at its front, absorbs 7.3 by direct transitions. With only the radiative loss of a perfect absorber with that gap, a film's efficiency would be 9.7%. That is as uncertain as the absorption near the edge.", "The shift exceeds the gap that it corrects, so the strength of the absorption near the edge is uncertain. Where that absorption is strong, the index is uncertain too, even at long wavelengths. In a magnet one shift for all transitions is crude, and those within an ion's own shell, which colour many such crystals, are missing.", "The remaining notes are on the crystal's structure and ground state.", "In our tests on oxides of tetravalent or pentavalent Cr, so narrow a gap in r²SCAN with a U was typically a quarter of HSE06's. So it may be several times too narrow, though the only one that we could set against measurement was too wide."]}, "run_times": {"this_property": ["HSE06 single point (20 atoms, 32 k-points, spin-polarised): 35 s on 16 vCPUs (Intel Xeon).", "r²SCAN+U single point with independent-particle optics, 2 runs (20 atoms, 150 k-points, spin-polarised): 33 s (1 k-point for the optics, 84 empty bands) and 14 min (114 empty bands, k·p interpolation between the k-points) on 16 vCPUs (Intel Xeon).", "Together these used 4.1 vCPU-hours."]}}